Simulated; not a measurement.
{"formula": "Sr2NiRhCu6", "space_group": "R-3", "property": "relaxed structure and formation energy", "method": {"name": "r²SCAN", "program": "dft", "known_error": "On alloys and other crystals with few anions or none in our tests, it missed measured formation enthalpies by 0.05 eV per atom and volumes by 1.5% on average. Its competing phases and elements may have used any of our builds. Put on one zero, their energies agreed within 0.13 meV per atom in nine of ten, but about one magnetic run in fifty ended in another state."}, "notes": ["A learned potential took the relaxation's first steps, and DFT finished it. No distortion of lower symmetry was looked for, except any that an order of spins or orbitals brings, so the crystal may be unstable against one.", "The hull is built from a list of measured and predicted phases of these elements, in the same method. Most of those were relaxed by a learned potential and then loosely by DFT, which in a few left the potential's cell as it was.", "In our tests the cohesive energies of 22 transition metals missed by 0.4 eV per atom on average, and a compound carries its elements' errors in proportion.", "The states at the Fermi level are averaged over about 0.1 eV.", "Our list of phases has no other structure of this formula, so none was compared."], "structure": {"cell": {"a": 6.317, "c": 15.295}, "sites": [["Sr", "6c", 0, 0, 0.3118], ["Ni", "3a", 0, 0, 0], ["Rh", "3b", 0, 0, 0.5], ["Cu", "18f", 0.0416, 0.2399, 0.1307]], "relaxed_in": "r²SCAN", "before_relaxation": {"source": "a calculated one from the Alexandria database", "space_group": "R-3", "cell": {"a": 6.4, "c": 15.454}, "sites": [["Sr", "6c", 0, 0, 0.3116], ["Ni", "3a", 0, 0, 0], ["Rh", "3b", 0, 0, 0.5], ["Cu", "18f", 0.041, 0.2405, 0.1305]]}}, "values": {"formation_energy_eV_per_atom": 0.001, "energy_above_hull_meV_per_atom": 112, "cohesive_energy_eV_per_atom": 3.7, "band_gap_eV": 0.0, "states_at_fermi_level_per_eV_per_atom": 0.5, "unenhanced_sommerfeld_coefficient_mJ_per_K2_per_mol_of_atoms": 1.17, "density_g_per_cm3": 6.77, "volume_Å3_per_atom": 17.62, "magnetic_order": "none", "dimensions_of_bonding": 3, "is_polar": false, "nearest_neighbours_Å": {"Cu–Cu": 2.43, "Ni–Cu": 2.44, "Rh–Cu": 2.45, "Sr–Rh": 2.88}, "neighbours": {"Sr": "1 Rh at 2.88 Å, 9 Cu (3 at 3.10, 3 at 3.18 and 3 at 3.33 Å), 3 Ni at 3.66 Å and 3 Sr at 3.71 Å", "Ni": "6 Cu at 2.44 Å", "Rh": "6 Cu at 2.45 Å and 2 Sr at 2.88 Å", "Cu": "5 Cu (2 at 2.43, 1 at 2.56 and 2 at 2.63 Å), 1 Ni at 2.44 Å, 1 Rh at 2.45 Å and 3 Sr (1 at 3.10, 1 at 3.18 and 1 at 3.33 Å)"}, "lowest_mixture_of_other_formulas": [{"formula": "SrNiCu12", "space_group": "Fm-3c", "share_of_atoms": 0.467, "formation_energy_eV_per_atom": -0.049, "structure_is_by_analogy": true}, {"formula": "Sr2RhCu", "space_group": "R3m", "share_of_atoms": 0.267, "formation_energy_eV_per_atom": -0.218, "structure_is_from": "OQMD"}, {"formula": "SrRhCu4", "space_group": "Cmmm", "share_of_atoms": 0.2, "formation_energy_eV_per_atom": -0.145, "structure_is_from": "our own calculations"}, {"formula": "Ni", "share_of_atoms": 0.067}], "energy_above_that_mixture_meV_per_atom": 112}, "notes_on_the_results": {"notes": ["The formation energy is relative to fcc Sr (ferromagnetic in r²SCAN, unlike the real metal; the moments lower that metal by about 8 meV per Sr atom), ferromagnetic fcc Ni, fcc Rh and fcc Cu.", "No lower state came from starting with parallel or opposed spins."]}, "run_times": {"relaxation_and_ground_state": ["The learned potential PET-OMat, first guess at the structure, which DFT may not use (10 atoms): 8 s on 4 vCPUs (AMD EPYC).", "r²SCAN single point, 5 runs (10 atoms): from 17 s (6×6×6 k-mesh, light settings) to 35 s (6×6×6 k-mesh, spin-polarised, light settings) on 4 vCPUs (Intel Xeon), summing to 2.1 min.", "r²SCAN single point, 4 runs: from 14 s (10 atoms, 8×8×8 k-mesh) to 76 s (20 atoms, 108 k-points, spin-polarised, light settings) on 16 vCPUs (Intel Xeon), summing to 3.4 min.", "r²SCAN relaxation (10 atoms, 6×6×6 k-mesh, 5 steps): 11 s on 16 vCPUs (Intel Xeon).", "r²SCAN single point with band energies (10 atoms, 7×7×7 k-mesh, bands at 246 k-points): 18 s on 16 vCPUs (Intel Xeon).", "Together these used 72 vCPU-minutes."]}}